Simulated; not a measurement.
{"film": "amorphous In–Ga–Zn oxide (In:Ga:Zn = 2:1:1)", "defect": "an oxygen vacancy", "method": "Plane-wave PAW DFT in VASP 6.6.1, with the potentials In_d, Ga_d_GW, Zn, O and H, at 450 eV, in a periodic amorphous cell of about 72 metal atoms, made self-consistent at the one k-point (¼, ¼, ¼). Each run begins with a rough one in PBEsol, which in a charged cell gives a BRMIX warning, as it starts from neutral atoms. Every run is a single point at a structure that r²SCAN relaxed in our DFT code, in a cell that a learned potential had quenched. A defect's structure is a minimum from a search about one site. It needn't be the lowest there, nor its charge the stable one. The cell has one defect for about 100 O, and a uniform background cancels any charge. Its O are matched to the perfect film's by the least movement, which also names any vacant site, and a distance from the defect is from the nearest of that site and its H. The O K edge is the absorption of X-rays by one O's 1s electron, in the dipole approximation, as the mean of three polarisations. The cell is made self-consistent, without spin, with a whole 1s electron or half of one taken from that O and from the cell, in the meta-GGA r²SCAN or LAK. With that density held, the empty levels are found at four special k-points. A line's energy is its level, plus the cost in total energy of the whole hole in the same functional, plus one constant for each method, which puts crystalline ZnO's highest peak at 537.6 eV, the median of seven published spectra, which span 1.1 eV. Lines are Gaussians, 1 eV wide at half height, and there are no vibrations or excitations of a second electron. Everything is for 528 to 548 eV. The edge is where the cross-section first reaches 0.25 Mb, the mean energy is weighted by it, and a peak is a maximum that stands out by 3% of the highest. An initial-state shift is the depth of r²SCAN's 1s level with no hole, less the mean in the perfect cell. For that, the levels of the half of the atoms that lie furthest from the defect are aligned with the perfect cell's. The O is the hydroxyl's, or at a vacancy the one within 4 Å whose level the vacancy changes most, up or down. It's compared with the O at the same site of the perfect film. A film's spectrum would be the mean over all its O. The initial-state shifts aren't corrected for the charged defect's periodic images or background. In, Ga and Zn count as bonded to O within 2.65, 2.35 and 2.5 Å, and to H within 2.45, 2.2 and 2.25, and H to O within 1.3.", "film's_making": "The film is modelled by 8 cubic, periodic and stoichiometric cells of 171 atoms, with no surface and no hydrogen of their own. A learned potential cooled each from a melt, at 10 K/ps from 1,900 to 700 K, at no pressure. r²SCAN relaxed the cells to zero pressure, though a cube keeps a shear stress of about 1 GPa, and aged them: it put a vacancy (neutral, and +2) or a proton at each O, or a hydride beside each metal atom, relaxed, undid that and relaxed again, and kept any form that was over 0.04 eV lower with no O–O or metal–metal bond. A wider search can still find lower ones. A sputtered or ALD film isn't made so, and its structure may differ.", "known_errors": "At three sites in r²SCAN with a whole hole, a 3×3×3 mesh in place of the four k-points changed the cross-section by 1% on average, and moved the edge and peaks by at most 0.1 eV, though a faint peak can come or go. No larger cell was tried, and no second code has repeated a spectrum.", "lab_check": "Six measured peaks of crystalline β-Ga₂O₃, In₂O₃ and Mg(OH)₂ were compared with our nearest ones. On the scale that we had fixed beforehand, from the highest peaks of ZnO and MgO, r²SCAN's with a whole hole were 1.0 eV off on average, or 30% of the peaks' spacing, which misses our bar of 15%. That matched different peaks of MgO, so after seeing the spectra we set the scale here on ZnO alone. On it the miss is 0.5 eV (15%) with a whole hole in either functional, which is no fresh test. Half a hole does as well on the oxides, but gives no separate first peak in the hydroxide. The heights weren't checked, and we found no measured spectrum of a film like these or of a defect.", "series": "O K edges: oxygen vacancies in amorphous In–Ga–Zn oxide (In:Ga:Zn = 2:1:1)", "cell": {"name": "cell 1, site 106", "atoms_with_no_defect": "In36 Ga18 Zn18 O99", "side_Å": 13.07, "film's_density_g/cm³": 6.1}, "charge": "+2", "metals_about_the_vacant_site_in_the_perfect_film": "In4", "atoms_within_4_Å_of_the_defect_or_described_below,_by_their_numbers_in_this_cell,_xyz_in_Å": "the vacant site: 0.00 0.00 0.00; O 97: -0.93 1.11 1.48; In 29: 0.29 2.09 0.14; In 5: -2.11 -0.55 0.40; O 157: 1.49 1.08 -1.26; O 93: 1.87 -1.73 -0.62; In 7: 1.09 -0.74 -2.29; O 111: -1.54 -1.99 -1.09; O 151: -1.04 -2.02 1.68; In 23: 1.14 -2.14 1.54; O 102: -2.58 0.69 -1.34; O 104: -0.67 -0.23 -3.32; O 83: -0.82 3.02 -1.30; In 30: -1.34 1.67 -2.75; O 130: 2.12 2.96 0.56; Ga 39: 3.15 1.87 -0.66; O 115: 0.58 -0.98 3.60; Ga 41: 3.71 -1.16 -0.18; Zn 56: -2.15 -1.53 -2.90; Ga 46: -1.54 1.76 3.15; O 167: 3.89 0.57 0.46; Zn 65: -1.33 -1.28 3.51; O 86: 3.15 -1.81 1.65", "O": "atom 97", "is": "the most changed O within 4 Å", "neighbours_(and_how_many_O_each_metal_has)": "Ga at 1.89 Å (4 O), In at 2.07 Å (4 O), In at 2.30 Å (6 O)", "from_the_defect_Å": 2.07, "in_the_perfect_film": "Ga at 1.84 Å (4 O), In at 2.10 Å (5 O), In at 2.17 Å (5 O)", "moved_from_there_Å": 1.6, "initial-state_shift_in_r²SCAN_eV": 0.52, "of_which_the_change_from_the_perfect_film_eV": 0.53, "absorption_in_the_perfect_film": {"cross-section_in_Mb_at_every_0.5_eV_from_528_eV": {"r²SCAN, whole hole": "0.00 0.00 0.00 0.00 0.00 0.01 0.03 0.12 0.28 0.56 0.90 1.09 1.09 0.94 0.76 0.70 0.71 0.68 0.62 0.59 0.59 0.61 0.65 0.68 0.67 0.57 0.46 0.41 0.41 0.40 0.38 0.35 0.32 0.32 0.33 0.34 0.33 0.31 0.31 0.32 0.34", "r²SCAN, half a hole": "0.00 0.00 0.00 0.00 0.01 0.03 0.08 0.16 0.28 0.47 0.68 0.91 1.12 1.09 0.97 0.88 0.83 0.77 0.73 0.75 0.77 0.76 0.78 0.86 0.85 0.71 0.58 0.55 0.53 0.49 0.46 0.42 0.39 0.39 0.40 0.39 0.37 0.35 0.35 0.36 0.39", "LAK, whole hole": "0.00 0.00 0.00 0.00 0.00 0.01 0.04 0.12 0.29 0.59 0.93 1.08 1.07 0.94 0.77 0.72 0.70 0.62 0.56 0.55 0.56 0.58 0.61 0.64 0.63 0.55 0.45 0.39 0.39 0.39 0.37 0.35 0.32 0.31 0.32 0.33 0.32 0.31 0.31 0.32 0.33"}, "peaks_in_eV_(and_Mb)": {"r²SCAN, whole hole": "533.7 (1.11), 539.7 (0.68)", "r²SCAN, half a hole": "534.1 (1.13), 539.7 (0.88)", "LAK, whole hole": "533.7 (1.09), 539.7 (0.65)"}, "edge_eV": {"r²SCAN, whole hole": 531.93, "r²SCAN, half a hole": 531.89, "LAK, whole hole": 531.91}, "mean_energy_eV": {"r²SCAN, whole hole": 538.35, "r²SCAN, half a hole": 538.62, "LAK, whole hole": 538.32}}, "absorption_with_the_defect": {"cross-section_in_Mb_at_every_0.5_eV_from_528_eV": {"r²SCAN, whole hole": "0.00 0.00 0.00 0.00 0.01 0.06 0.16 0.33 0.61 0.84 1.02 1.09 0.99 0.74 0.56 0.53 0.56 0.64 0.67 0.64 0.65 0.68 0.66 0.62 0.52 0.45 0.40 0.36 0.31 0.28 0.27 0.26 0.25 0.27 0.27 0.26 0.28 0.33 0.40 0.44 0.43", "r²SCAN, half a hole": "0.00 0.00 0.00 0.00 0.02 0.07 0.20 0.41 0.60 0.75 0.87 1.08 1.20 1.00 0.75 0.65 0.72 0.79 0.77 0.75 0.80 0.86 0.91 0.81 0.67 0.58 0.52 0.44 0.38 0.35 0.32 0.30 0.31 0.30 0.28 0.29 0.32 0.39 0.43 0.44 0.47", "LAK, whole hole": "0.00 0.00 0.00 0.00 0.02 0.09 0.18 0.34 0.63 0.86 1.03 1.07 0.96 0.71 0.56 0.54 0.56 0.62 0.63 0.60 0.61 0.65 0.65 0.61 0.51 0.44 0.39 0.35 0.30 0.27 0.26 0.25 0.25 0.26 0.26 0.25 0.27 0.32 0.39 0.43 0.43"}, "peaks_in_eV_(and_Mb)": {"r²SCAN, whole hole": "533.4 (1.09), 536.9 (0.67), 538.5 (0.68)", "r²SCAN, half a hole": "533.9 (1.21), 536.6 (0.79), 538.9 (0.91)", "LAK, whole hole": "533.3 (1.07), 536.7 (0.63), 538.7 (0.66)"}, "edge_eV": {"r²SCAN, whole hole": 531.31, "r²SCAN, half a hole": 531.12, "LAK, whole hole": 531.28}, "mean_energy_eV": {"r²SCAN, whole hole": 537.96, "r²SCAN, half a hole": 538.07, "LAK, whole hole": 537.9}}, "change_from_the_perfect_film_eV": {"edge": {"r²SCAN, whole hole": -0.61, "r²SCAN, half a hole": -0.76, "LAK, whole hole": -0.64}, "mean energy": {"r²SCAN, whole hole": -0.39, "r²SCAN, half a hole": -0.55, "LAK, whole hole": -0.42}}, "run_times": ["r²SCAN ground state, with core levels and field gradients, in VASP, 2 runs (170 to 171 atoms): 503 to 657 s each on 16 vCPUs (AMD EPYC, Intel Xeon).", "r²SCAN single point with a core hole, and its absorption at that density, in VASP, 2 runs (170 to 171 atoms): 1,973 to 2,810 s each on 16 vCPUs (AMD EPYC, Intel Xeon).", "r²SCAN single point with half a core hole, and its absorption at that density, in VASP, 2 runs (170 to 171 atoms): 1,531 to 1,615 s each on 16 vCPUs (Intel Xeon).", "LAK single point with a core hole, and its absorption at that density, in VASP, 2 runs (170 to 171 atoms): 1,574 to 1,621 s each on 16 vCPUs (Intel Xeon).", "LAK ground state, with core levels and field gradients, in VASP, 2 runs (170 to 171 atoms): 824 to 1,118 s each on 16 vCPUs (AMD EPYC)."]}